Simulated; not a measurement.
{"formula": "Ba3BiO3Cl3", "space_group": "Pnma", "property": "electronic permittivity and Born charges", "method": {"name": "HSE06 perturbation theory, with the ions held, on the structure from r²SCAN+rVV10", "program": "dft", "known_error": "In our tests of HSE06 on 19 crystals without moments, the electronic permittivity was typically 2% from the measured one, and at worst 35% too low."}, "notes": ["The indices and the reflectance, at normal incidence, hold well below the gap and above the vibrations, and the polarisability is by Clausius and Mossotti's relation. A single permittivity is a mean over directions, and the single index and the reflectance follow from the mean electronic permittivity. The principal indices are listed lowest first, and the birefringence is their spread.", "Tensors have x along a and y in the plane of a and b, and a Born tensor is that of the atom at its site's listed position, with a row for each direction of the field. An element's sites are numbered in the structure's order.", "The structure's stability wasn't tested in HSE06.", "The values leave out spin–orbit coupling.", "The remaining notes are on the crystal's structure and ground state.", "Without spin–orbit coupling, a wide gap in r²SCAN+rVV10 of an oxide of Bi is typically within about 10% of the measured edge of absorption.", "With spin–orbit coupling a gap in r²SCAN+rVV10 is usually too narrow, so it needn't be nearer the real one than the gap without."], "caution": "The crystal's structure or ground state is in some doubt; see the notes after the results.", "structure": {"cell": {"a": 7.008, "b": 12.008, "c": 11.963}, "sites": [["Ba", "4c", 0.1479, 0.25, 0.0244], ["Ba", "8d", 0.1714, 0.0685, 0.3884], ["Bi", "4c", 0.0962, 0.25, 0.6309], ["O", "4c", 0.2839, 0.25, 0.4985], ["O", "8d", 0.0712, 0.6277, 0.4444], ["Cl", "4c", 0.4143, 0.25, 0.234], ["Cl", "8d", 0.1135, 0.5061, 0.135]], "relaxed_in": "r²SCAN+rVV10", "starting_structure": "a measured one from the Crystallography Open Database"}, "values": {"electronic_permittivity": 3.24, "refractive_index": 1.8, "principal_refractive_indices": [1.777, 1.805, 1.815], "birefringence": 0.039, "reflectance_below_the_gap": 0.082, "electronic_polarisability_Å3_per_formula_unit": 25.7, "electronic_permittivity_tensor": [[3.26, 0, 0], [0, 3.3, 0], [0, 0, 3.16]], "born_charges_e": [{"site": "Ba1", "mean": 2.7, "tensor": [[3.61, 0, -0.25], [0, 2.28, 0], [-0.07, 0, 2.22]]}, {"site": "Ba2", "mean": 2.66, "tensor": [[2.31, 0.12, -0.13], [0.09, 3.09, 0.02], [-0.07, 0.07, 2.59]]}, {"site": "Bi", "mean": 2.6, "tensor": [[2.7, 0, -0.12], [0, 3.09, 0], [-0.1, 0, 2.01]]}, {"site": "O1", "mean": -2.19, "tensor": [[-2.59, 0, 0.89], [0, -1.93, 0], [0.48, 0, -2.05]]}, {"site": "O2", "mean": -2.2, "tensor": [[-2.17, 0.43, -0.37], [0.56, -2.84, 0.41], [-0.09, 0.05, -1.59]]}, {"site": "Cl1", "mean": -1.33, "tensor": [[-1.3, 0, 0], [0, -1.27, 0], [0.02, 0, -1.42]]}, {"site": "Cl2", "mean": -1.36, "tensor": [[-1.35, -0.14, 0.03], [-0.12, -1.34, 0.05], [0.04, 0.08, -1.38]]}]}, "ground_state": {"method": "r²SCAN+rVV10", "program": "dft", "energy_above_hull_meV_per_atom": 0, "magnetic_order": "none"}, "notes_on_the_results": {"notes": ["The remaining notes are on the crystal's structure and ground state.", "The ground state's band edges weren't searched for again with spin–orbit coupling, so its gap with that may be too wide."]}, "run_times": {"this_property": ["HSE06 single point (40 atoms, 4 k-points): 62 s on 16 vCPUs (Intel Xeon).", "HSE06 DFPT permittivity and Born charges with their ground state (40 atoms, 4 k-points, further k-points of its own for the field's response): 6.7 min on 32 vCPUs (Intel Xeon).", "Together these used 3.9 vCPU-hours."]}}